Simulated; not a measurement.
{"formula": "Zn3GaAl", "space_group": "P6_3mc", "property": "electric field gradients and quadrupole couplings", "method": {"name": "r²SCAN", "program": "dft", "known_error": "In our tests on 74 crystals, 83 quadrupole couplings of various elements lay typically 10% from the measured ones, and within 25% four times in five, though small ones can be far off."}, "notes": ["The gradients are for atoms at rest. Vzz is the tensor's principal value of largest size. A coupling is the size of eQVzz/h, for the isotope's tabulated quadrupole moment Q (Stone, IAEA, INDC(NDS)-0833, 2021). A site's number counts its element's sites in the structure's order."], "caution": "Some of these results are doubtful; see the notes after them.", "structure": {"cell": {"a": 2.822, "c": 22.203}, "sites": [["Zn", "2a", 0, 0, 0], ["Zn", "2b", "1/3", "2/3", 0.0961], ["Zn", "2b", "1/3", "2/3", 0.8007], ["Ga", "2a", 0, 0, 0.1981], ["Al", "2b", "1/3", "2/3", 0.4]], "relaxed_in": "r²SCAN", "starting_structure": "a calculated one from the Alexandria database"}, "values": {"sites": {"Zn1": {"Vzz_1e21_V_per_m2": -1.71, "asymmetry": 0.0, "isotope": "67Zn", "quadrupole_coupling_size_MHz": 5.03, "highest_NQR_line_MHz": 1.51}, "Zn2": {"Vzz_1e21_V_per_m2": -1.01, "asymmetry": 0.0, "isotope": "67Zn", "quadrupole_coupling_size_MHz": 2.97, "highest_NQR_line_MHz": 0.89}, "Zn3": {"Vzz_1e21_V_per_m2": -1.06, "asymmetry": 0.0, "isotope": "67Zn", "quadrupole_coupling_size_MHz": 3.12, "highest_NQR_line_MHz": 0.935}, "Ga": {"Vzz_1e21_V_per_m2": -1.44, "asymmetry": 0.0, "isotope": "69Ga", "quadrupole_coupling_size_MHz": 5.94, "highest_NQR_line_MHz": 2.97}, "Al": {"Vzz_1e21_V_per_m2": 0.26, "asymmetry": 0.0, "Vzz_axis": "along c", "isotope": "27Al", "quadrupole_coupling_size_MHz": 0.905, "highest_NQR_line_MHz": 0.272}}}, "ground_state": {"method": "r²SCAN", "program": "dft", "energy_above_hull_meV_per_atom": 61, "magnetic_order": "none"}, "notes_on_the_results": {"notes": ["By Löwdin's projections, Al's p orbital along the axis of Vzz holds 1.09 electrons, and the two across it 0.78 each on average. These counts move charge from anions to cations, so they compare only between sites with like neighbours, and to about 0.03 electron. In our tests such counts followed large changes of a gradient, but not always those of about 10%.", "At Zn1, Zn2, Zn3 and Ga, a coarser mesh of k-points may change the gradient by up to a quarter, or by 0.04 × 10²¹ V/m² where it is small."]}, "run_times": {"this_property": ["r²SCAN single point with electric field gradients (10 atoms, 3,364 k-points): 17 s on 16 vCPUs (AMD EPYC).", "r²SCAN single point with electric field gradients (10 atoms, 1,452 k-points): 31 s on 4 vCPUs (AMD EPYC).", "r²SCAN single point (10 atoms, 972 k-points): 26 s on 4 vCPUs (AMD EPYC).", "Together these used 8.3 vCPU-minutes."]}}